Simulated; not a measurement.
{"formula": "PtS2", "space_group": "R-3m", "property": "a calculation that gave no result", "of": {"calculation": "band gap's change with temperature"}, "method": {"name": "the non-adiabatic theory of Allen, Heine and Cardona, with r²SCAN's electrons and harmonic phonons from displaced atoms in a supercell", "program": "VASP 6.6.1, and our DFT code for the ground state and the response to a field"}, "notes": ["The remaining notes are on the crystal's structure and ground state.", "The gap in r²SCAN+rVV10 is typically 20 to 30% too narrow, by our tests."], "structure": {"cell": {"a": 3.523, "c": 18.561}, "sites": [["Pt", "3a", 0, 0, 0], ["S", "6c", 0, 0, 0.4005]], "relaxed_in": "r²SCAN+rVV10", "starting_structure": "a calculated one from the Alexandria database"}, "ground_state": {"method": "r²SCAN+rVV10", "program": "our DFT code", "energy_above_hull_meV_per_atom": 38, "magnetic_order": "none"}, "notes_on_the_results": {"notes": ["In r²SCAN it has an imaginary phonon, of 2i meV, away from Γ, so there are no harmonic vibrations to average over. So soft a mode depends on the functional and the meshes, and needn't mean that the crystal distorts. That phonon's wave vector is (0, 0, 1), in the reciprocal axes of the cell that is given.", "The vibrations are calculated without rVV10, in the cell that was relaxed with it, so this may come from the calculation and not from the crystal.", "The remaining notes are on the crystal's structure and ground state.", "The crystal lies 38 meV per atom above another structure of this formula, a measured one (COD 1541044) in space group P-3m1."]}, "run_times": {"this_calculation": ["Our DFT code, r²SCAN single point (3 atoms, 256 k-points): 5 s on 4 vCPUs (Intel Xeon).", "Our DFT code, r²SCAN DFPT permittivity and Born charges with their ground state (3 atoms, 256 k-points, further k-points of its own for the field's response): 28 s on 4 vCPUs (AMD EPYC).", "The learned potential PET-OMAD, relaxation (3 atoms): 6 s on 4 vCPUs (AMD EPYC).", "The learned potential PET-MAD, relaxation (3 atoms): 17 s on 4 vCPUs (AMD EPYC)."]}}